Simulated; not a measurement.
{"formula": "AuGe", "space_group": "P6_3/mmc", "property": "optical response and colour of a metal", "method": {"name": "r²SCAN", "program": "dft", "known_error": "In our tests on 21 metals, its reflectance near 633 nm missed the measured one by 4 percentage points in the median, but by 19 to 28 in copper, TiN and AuAl₂, and in an earlier test by 38 in VN."}, "notes": ["The spectrum is that of independent particles, without local fields or spin–orbit coupling. The free electrons' damping isn't calculated, but taken as 0.1 eV. The transitions between bands are smeared by 0.1 eV, and their lifetimes, which would smooth peaks and dips, are left out.", "A reflectance is a flat surface's at normal incidence, and the colour is that of its mirror reflection in daylight. They and ε are means over polarisations. The film is free-standing and has that mean ε, and the sunlight is AM1.5G. The sphere is far smaller than the wavelength, and a value for a range is a mean over photon energy.", "r²SCAN puts the filled d bands of Au too high, so any transitions from them begin too low, in a true metal by some tenths of an eV.", "The lowest plasmon is taken as the first energy at which ε₁ rises through zero with an ε₂ under 2, or under 5 if that zero is sharp. The strongest peak of energy loss can lie far higher. Over 8 eV ε₁ often grazes zero, so the plasmon can be many eV wide, and another zero could have counted. Its energy hasn't been tested against measurement."], "caution": "The crystal's structure or ground state is in some doubt; see the notes after the results.", "values": {"unscreened_plasma_energy_of_free_electrons_eV": 7.55, "least_unscreened_plasma_energy_over_polarisations_eV": 7.27, "polarisation_of_plasmon_and_onset": "none, as they are those of the mean ε", "lowest_plasmon_eV": 12.62, "interband_onset_eV": null, "reflectance_percent": {"450 nm": 72, "550 nm": 80, "633 nm": 78, "650 nm": 78}, "permittivity_at_633_nm": {"ε1": -28, "ε2": 30}, "interband_ε2": {"0.5 eV": 18, "0.75 eV": 28, "1 eV": 38, "1.25 eV": 46, "1.5 eV": 49, "2 eV": 27, "3 eV": 9.6, "5 eV": 4.5}, "plasmonic_quality_−ε1/ε2_at_633_nm": 0.94, "colour_CIELAB": {"L*": 91, "a*": -2, "b*": 5, "C*": 6}, "sunlight_absorbed_by_an_opaque_piece_percent": 24, "daylight_through_a_10_nm_film_percent": 17, "width_of_hyperbolic_range_eV": 0.0, "absorption_of_a_small_sphere_in_water_um2_per_um3": {"400 to 700 nm": 12, "700 to 1350 nm": 2.8}, "mean_interband_ε2_from_800_to_2500_nm": 37}, "structure": {"cell": {"a": 4.03, "c": 5.584}, "sites": [["Au", "2a", 0, 0, 0], ["Ge", "2c", "1/3", "2/3", 0.25]], "relaxed_in": "r²SCAN", "starting_structure": "a calculated one from the Alexandria database"}, "ground_state": {"method": "r²SCAN", "program": "dft", "energy_above_hull_meV_per_atom": 116, "magnetic_order": "none"}, "notes_on_the_results": {"notes": ["The free electrons' plasma energy is 7.55 eV (7.7 across c and 7.3 along c). With the transitions between bands, the lowest plasmon lies at 12.62 eV, where the mean ε₁ rises through zero and ε₂, with the free electrons' part, is 1.3.", "Up to 8 eV, the mean ε₂ of the transitions between bands has a local peak of 50 at 1.4 eV. It is already over 1 at 0.3 eV, the lowest energy that is looked at, so no onset is given. A clear window, in which it stays under 1 just above the plasmon, is looked for only where the plasmon lies under 5 eV.", "Between 0.5 and 5 eV, a small sphere of it in water absorbs with its most prominent peak at 4.62 eV, where its cross-section for each volume is 119 μm² per μm³ and ε is −2.9 + 3.3i for the polarisation that absorbs most. The sphere's plasmon needs ε₁ near −3.5 and a small ε₂.", "From 1.28 eV to 1.34 eV, ε₁ is negative for one polarisation and positive for another. But to count as hyperbolic it has to be larger in size than ε₂ in both, and no such range is 0.05 eV wide. Within that stretch it comes nearest at 1.32 eV, where ε is −17 + 51i across c and 0.20 + 47i along c.", "The remaining notes are on the crystal's structure and ground state.", "The crystal's relaxation began in space group Pnma with 8 atoms in the primitive cell, and ended within 0.03 Å of the higher symmetry of space group P6_3/mmc.", "Started from a learned potential's guess instead, DFT relaxes the crystal into another form, with space group Pnma and 20.47 Å³ per atom, which is 14 meV per atom lower, and which the energy above the hull doesn't count."]}, "run_times": {"this_property": ["r²SCAN single point with independent-particle optics (4 atoms, 968 k-points, 58 bands, k·p interpolation between the k-points): 29 s on 4 vCPUs (AMD EPYC)."]}}